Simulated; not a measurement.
{"formula": "CsTmS2", "space_group": "R-3m", "property": "electronic permittivity and Born charges", "method": {"name": "HSE06 perturbation theory, with the ions held, on the structure from r²SCAN+rVV10", "program": "our DFT code", "known_error": "In our tests of HSE06 on 19 crystals without moments, the electronic permittivity was typically 2% from the measured one, and at worst 35% too low, but no tested crystal had 4f in the core."}, "notes": ["The indices and the reflectance, at normal incidence, hold well below the gap and above the vibrations, and the polarisability is by Clausius and Mossotti's relation. A single permittivity is a mean over directions, and the single index and the reflectance follow from the mean electronic permittivity. The principal indices are listed lowest first, and the birefringence is their spread.", "Tensors have x along a and y in the plane of a and b, and a Born tensor is that of the atom at its site's listed position, with a row for each direction of the field.", "The structure's stability wasn't tested in HSE06.", "The remaining notes are on the crystal's structure and ground state.", "Tm is calculated as trivalent, with its 4f electrons held in the core, so their moment and levels are left out. Its PAW file is pslibrary's, regenerated with an added f projector that was set by agreement with VASP.", "Tm's empty 4f level may really lie below the conduction band, and narrow the gap.", "The gap in r²SCAN+rVV10 is usually too narrow, unless a real 4f level lies inside it."], "caution": "Some of these results are doubtful; see the notes after them.", "structure": {"cell": {"a": 3.995, "c": 23.999}, "sites": [["Cs", "3a", 0, 0, 0], ["Tm", "3b", 0, 0, 0.5], ["S", "6c", 0, 0, 0.2269]], "relaxed_in": "r²SCAN+rVV10", "starting_structure": "a calculated one from the Materials Project"}, "values": {"electronic_permittivity": 4.53, "refractive_index": 2.13, "principal_refractive_indices": [2.064, 2.16, 2.16], "birefringence": 0.097, "reflectance_below_the_gap": 0.13, "electronic_polarisability_Å3_per_formula_unit": 14.3, "electronic_permittivity_tensor": [[4.67, 0, 0], [0, 4.67, 0], [0, 0, 4.26]], "born_charges_e": [{"site": "Cs", "mean": 1.45, "tensor": [[1.1, 0, 0], [0, 1.1, 0], [0, 0, 2.17]]}, {"site": "Tm", "mean": 3.44, "tensor": [[4.13, 0, 0], [0, 4.13, 0], [0, 0, 2.07]]}, {"site": "S", "mean": -2.45, "tensor": [[-2.61, 0, 0], [0, -2.61, 0], [0, 0, -2.12]]}]}, "ground_state": {"method": "r²SCAN+rVV10", "program": "our DFT code", "energy_above_hull_meV_per_atom": 0, "magnetic_order_without_4f_moments": "none"}, "notes_on_the_results": {"notes": ["The field's k-mesh was a little too coarse. So HSE06's response is corrected by two thirds of the change that r²SCAN shows from that mesh to a converged one, since HSE06's electronic permittivity changed by about that share in our tests. Uncorrected, the mean electronic permittivity is 4.50."]}, "run_times": {"this_property": ["Our DFT code, HSE06 single point (4 atoms, 25 k-points): 9 s on 16 vCPUs (AMD EPYC).", "Our DFT code, HSE06 DFPT permittivity and Born charges with their ground state, 2 runs (4 atoms): 88 s (25 k-points) and 5.4 min (100 k-points) on 16 vCPUs (AMD EPYC).", "Our DFT code, r²SCAN DFPT permittivity and Born charges with their ground state, 2 runs (4 atoms, 100 k-points): 35 s and 1.8 min (240-point k-mesh for the field's response in a reduced basis, 1,600-point k-mesh for the sum of the electric susceptibility) on 4 vCPUs (AMD EPYC).", "Together these used 2.0 vCPU-hours."]}}